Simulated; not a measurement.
{"formula": "Sr2Pd3Au4", "space_group": "Fmmm", "property": "optical response and colour of a metal", "method": {"name": "r²SCAN", "program": "dft", "known_error": "In our tests on 21 metals, its reflectance near 633 nm missed the measured one by 4 percentage points in the median, but by 19 to 28 in copper, TiN and AuAl₂, and in an earlier test by 38 in VN."}, "notes": ["The spectrum is that of independent particles, without local fields or spin–orbit coupling. The free electrons' damping isn't calculated, but taken as 0.1 eV. The transitions between bands are smeared by 0.1 eV, and their lifetimes, which would smooth peaks and dips, are left out.", "A reflectance is a flat surface's at normal incidence, and the colour is that of its mirror reflection in daylight. They and ε are means over polarisations. The film is free-standing and has that mean ε, and the sunlight is AM1.5G. The sphere is far smaller than the wavelength, and a value for a range is a mean over photon energy.", "r²SCAN puts the filled d bands of Au too high, so any transitions from them begin too low, in a true metal by some tenths of an eV.", "The lowest plasmon is taken as the first energy at which ε₁ rises through zero with an ε₂ under 2, or under 5 if that zero is sharp. The strongest peak of energy loss can lie far higher. Over 8 eV ε₁ often grazes zero, so the plasmon can be many eV wide, and another zero could have counted. Its energy hasn't been tested against measurement."], "structure": {"cell": {"a": 5.527, "b": 9.529, "c": 13.846}, "sites": [["Sr", "8i", 0, 0, 0.3688], ["Pd", "4a", 0, 0, 0], ["Pd", "8e", 0.25, 0.25, 0], ["Au", "16m", 0, 0.1682, 0.1668]], "relaxed_in": "r²SCAN", "starting_structure": "a calculated one from the Alexandria database"}, "values": {"unscreened_plasma_energy_of_free_electrons_eV": 3.92, "least_unscreened_plasma_energy_over_polarisations_eV": 3.37, "polarisation_of_plasmon_and_onset": "along c", "lowest_plasmon_eV": 22.34, "interband_onset_eV": null, "reflectance_percent": {"450 nm": 53, "550 nm": 58, "633 nm": 58, "650 nm": 58}, "permittivity_at_633_nm": {"ε1": -2.2, "ε2": 19}, "interband_ε2": {"0.5 eV": 17, "0.75 eV": 27, "1 eV": 30, "1.25 eV": 28, "1.5 eV": 28, "2 eV": 19, "3 eV": 8.2, "5 eV": 5.5}, "plasmonic_quality_−ε1/ε2_at_633_nm": 0.12, "colour_CIELAB": {"L*": 81, "a*": -1, "b*": 4, "C*": 5}, "sunlight_absorbed_by_an_opaque_piece_percent": 44, "daylight_through_a_10_nm_film_percent": 26, "width_of_hyperbolic_range_eV": 0.0, "absorption_of_a_small_sphere_in_water_um2_per_um3": {"400 to 700 nm": 20, "700 to 1350 nm": 4.6}, "mean_interband_ε2_from_800_to_2500_nm": 27}, "ground_state": {"method": "r²SCAN", "program": "dft", "energy_above_hull_meV_per_atom": 15, "magnetic_order": "none"}, "notes_on_the_results": {"notes": ["The free electrons' plasma energy is 3.92 eV (3.4 along a, 3.7 along b and 4.6 along c). The plasmon is given for light polarised along c, where the crystal conducts best. That polarisation's ε₁ first rises through zero at 0.61 eV, but with an ε₂ of 46 that is too damped to count as a plasmon. The lowest zero that is sharp, or has little loss, is the plasmon at 22.34 eV.", "Up to 8 eV, the mean ε₂ of the transitions between bands has a local peak of 30 at 1.0 eV. For light polarised along c, the ε₂ of the transitions between bands is already over 1 at 0.3 eV, the lowest energy that is looked at, so no onset is given. A clear window, in which it stays under 1 just above the plasmon, is looked for only where the plasmon lies under 5 eV.", "At 633 nm, by axis, ε is 1.5 + 20i along a, 6.6 + 21i along b and −15 + 16i along c. Depending on the polarisation, it reflects 53% along a, 50% along b and 72% along c, a contrast of 22 points.", "The absorption of a small sphere of it in water has no strong, clear peak between 0.5 and 5 eV, but rises to 69 μm² per μm³ by 5 eV. The sphere's plasmon needs ε₁ near −3.5 and a small ε₂.", "From 0.89 eV to 2.17 eV, ε₁ is negative for one polarisation and positive for another, and that is the widest of several such stretches. But to count as hyperbolic it has to be larger in size than ε₂ in both, and no such range is 0.05 eV wide. Within that stretch it comes nearest at 1.55 eV, where ε is 2.7 + 25i along a, 8.7 + 20i along b and −16 + 37i along c."]}, "run_times": {"this_property": ["r²SCAN single point with independent-particle optics (9 atoms, 375 k-points, 154 bands, k·p interpolation between the k-points): 3.0 min on 4 vCPUs (AMD EPYC)."]}}